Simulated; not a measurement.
{"formula": "C7H4Ag2O6S", "space_group": "P-1", "property": "orbital make-up of the electronic states", "method": {"name": "r²SCAN+rVV10, with Löwdin's projections of the states", "program": "our DFT code", "known_error": "In our tests on 61 crystals, our DFT code and VASP agreed within 0.05 eV on a centre and 1 point on a share nine times in ten, but another choice of orbitals often changes a share by 10 to 60% of itself, and typically moves a centre by 0.1 eV, or by 0.3 for an early metal's d and 0.7 for a metal's p."}, "notes": ["Our DFT code projects the states on free atoms' orbitals, made orthogonal by Löwdin's method, and our own script averages over energy, so counts and shares are approximate.", "A shell's centre is the mean energy of the middle 80% of its filled states, over all its element's atoms, and its marks are the means around their 10% and 90% points. Its count includes its share of the bonds, so a formally empty shell has one too.", "Energies are from the valence-band top, and states are counted down to −12 eV. A shell may have gaps between its marks, so its centre is a mean and needn't be a level. Weight in a distant band can pull a mark far out, and the centre too.", "The shares of the highest filled and the lowest empty state are means over any states that are degenerate with them. Those within 0.3 eV can differ, since a flatter band nearby can outweigh that state.", "The rest of the states lies in shells that aren't named, such as most elements' outer s, or in no orbital, as between the atoms. At the lowest empty state it is so large that the named shells are a poor description. Most metals' empty p shells aren't projected on, so their neighbours' counts and shares take in part of that weight.", "The remaining notes are on the crystal's structure and ground state.", "r²SCAN+rVV10 puts Cu's and Ag's filled d levels too high, so such a compound's gap is typically 0.6 to 1.1 eV too narrow, and can close."], "caution": "Some of these results are doubtful; see the notes after them.", "structure": {"cell": {"a": 6.888, "b": 7.39, "c": 9.668, "alpha": 70.23, "beta": 83.82, "gamma": 70.01}, "sites": [["Ag", "2i", 0.0412, 0.2449, 0.4403], ["Ag", "2i", 0.4176, 0.917, 0.426], ["H", "2i", 0.1409, 0.127, 0.2115], ["H", "2i", 0.2598, 0.3778, 0.7226], ["H", "2i", 0.3065, 0.2347, 0.9733], ["H", "2i", 0.4312, 0.7063, 0.0093], ["C", "2i", 0.0315, 0.328, 0.8467], ["C", "2i", 0.049, 0.1919, 0.1111], ["C", "2i", 0.1437, 0.2518, 0.9776], ["C", "2i", 0.1585, 0.7958, 0.8822], ["C", "2i", 0.1787, 0.6536, 0.1468], ["C", "2i", 0.2609, 0.8776, 0.743], ["C", "2i", 0.2707, 0.7165, 0.0128], ["O", "2i", 0.1167, 0.3821, 0.7135], ["O", "2i", 0.1844, 0.8995, 0.6212], ["O", "2i", 0.2244, 0.7381, 0.3768], ["O", "2i", 0.3068, 0.3808, 0.4054], ["O", "2i", 0.4169, 0.9234, 0.7541], ["O", "2i", 0.4674, 0.4338, 0.7371], ["S", "2i", 0.3218, 0.5775, 0.3091]], "relaxed_in": "r²SCAN+rVV10", "starting_structure": "a measured one from the Crystallography Open Database"}, "values": {"filled_shells": {"Ag 4d": {"electrons_per_atom": 9.9, "centre_eV": -1.82, "lower_mark_eV": -3.5, "upper_mark_eV": -0.6}, "H 1s": {"electrons_per_atom": 0.6, "centre_eV": -6.63, "lower_mark_eV": -10.7, "upper_mark_eV": -3.7}, "C 2p": {"electrons_per_atom": 2.6, "centre_eV": -5.33, "lower_mark_eV": -10.1, "upper_mark_eV": -1.3}, "O 2p": {"electrons_per_atom": 4.8, "centre_eV": -4.38, "lower_mark_eV": -8.2, "upper_mark_eV": -1.3}, "S 3p": {"electrons_per_atom": 1.4, "centre_eV": -7.58, "lower_mark_eV": -10.2, "upper_mark_eV": -4.7}}, "shares_within_0.3_eV_of_the_valence_band_top_percent": {"Ag 4d": 48, "O 2p": 36, "C 2p": 13, "the rest": 2}, "shares_within_0.3_eV_of_the_conduction_band_bottom_percent": {"C 2p": 52, "O 2p": 16, "Ag 4d": 2, "S 3p": 1, "H 1s": 1, "the rest": 29}, "shares_of_the_highest_filled_state_percent": {"Ag 4d": 45, "O 2p": 40, "C 2p": 13, "the rest": 2}, "shares_of_the_lowest_empty_state_percent": {"C 2p": 13, "O 2p": 12, "Ag 4d": 6, "H 1s": 2, "S 3p": 1, "the rest": 66}}, "ground_state": {"method": "r²SCAN+rVV10", "program": "our DFT code", "energy_above_hull_meV_per_atom": 236, "magnetic_order": "none"}, "notes_on_the_results": {"notes": ["What a shell has below the lowest energy that is counted, as in the 2s bands of N, O and F, is left out, so its count can be short. That limit may run through a band here, so the marks and centres of H 1s, C 2p and S 3p may depend on it."]}, "run_times": {"this_property": ["Our DFT code, r²SCAN+rVV10 single point with density of states (40 atoms, 48 k-points, 486-point k-mesh for the density of states): 1.8 min on 16 vCPUs (AMD EPYC)."]}}